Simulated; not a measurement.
{"property": "XPS core-level shifts at a defect", "host": "monoclinic HfO₂", "formula": "HfO2", "space_group": "P2_1/c", "defect": "N on a site of O next to Ti on a site of Hf", "symbol": "N_O–Ti_Hf(-1)", "charge": -1, "series": ["Core-level shifts of N in monoclinic HfO₂", "Core-level shifts of Ti in monoclinic HfO₂", "Core-level shifts of the host's atoms around a guest on a site of O next to Ti on a site of Hf in monoclinic HfO₂"], "method": "Every value is calculated by DFT, and not measured, in the plane-wave PAW program VASP 6.6.1. The cell has 144 sites, on a lattice from r²SCAN in our DFT code, with one mean-value k-point, a cutoff of 410 eV and the PAW files Hf_sv_GW, N, O and Ti_sv. The start is the lowest state of this charge in an earlier search of many sites, shapes and spins, in r²SCAN and HSE06. Its relaxation is in the meta-GGA r²SCAN, as a closed shell. That state's bonds, charges and core levels are used to choose at most three atoms, within 5.5 Å of the defect. On that structure, r²SCAN, the screened hybrid HSE06 and the GGA PBEsol give each one's binding energy as the difference of two total energies (ΔSCF), without and with a whole core hole. Its electron leaves the cell, the valence electrons relax, and the atoms and the other core electrons are held. The hole has no spin, and there is no spin–orbit coupling. Such an energy holds a constant of the PAW file, so only its shift is given, from a reference in the same supercell. Our own code aligns each cell with the perfect one by its far atoms' core levels, and takes out the potential of a charged defect's images, as Kumagai and Oba's point charges (Phys. Rev. B 89, 195205) in the crystal's calculated static permittivity. Bader charges are from critic2, with the smooth valence density summed in the whole density's basins, so they can differ from all-electron ones. The warm-ups start from neutral atoms' density, which in a charged cell draws a harmless warning from VASP's mixer (BRMIX).", "definitions": "A positive shift is to a higher binding energy. It's that between two peaks of one sample, with one Fermi level, in the limit of few defects. A defect that moves the Fermi level also moves all the peaks together, which isn't counted. A charged defect's own potential is counted, with no screening by free carriers or by a nearby defect of the other sign. The initial-state part is from the Kohn–Sham core level in the ground state, and the screening part is the rest, which is negative where the electrons screen the hole better than at the reference. The final state is the one that an SCF with a closed shell reached, and there are no satellites, widths or intensities. Few atoms lie beside a dilute defect, so a shift doesn't show that its peak could be seen. A small v is a vacancy.", "lab_check": "This method missed its lab check, whose mark was a mean miss of 25%. On 36 shifts of a host's atom with one or two known bonds changed, r²SCAN's mean miss was 0.63 eV, or 56% of the measured shifts' mean size (59% in HSE06 and 52% in PBEsol). Of the 34 that were measured at 0.3 eV or more, it gave 33 the right sign and 1 almost no shift, but it gave the smaller shift of Si–H in silicon the wrong sign. All are lines of O, C, Si, Ge or As, so no metal's line was checked, and none was measured at a lone defect in a bulk crystal. They are of the same bond at a surface, at an interface or in a film, where its strain, screening and charge differ. Our shift was too large in 13 of the 14 where our defect was charged (mostly O–H), and too small in 15 of the 22 where it was neutral. On 6 shifts between two forms of a guest, mostly in heavily doped or implanted samples, r²SCAN's mean miss was 2.55 eV (89%), with every sign right. Most of that miss is from two shifts in SiO₂ between forms of opposite charge, which it made about 2.5 times too large.", "known_error": "In our tests in r²SCAN, a cell about twice as large moved 35 shifts at 16 charged defects by a mean 0.02 eV (1.5% of their mean size) and at most 0.08, and 12 shifts at 6 neutral ones by a mean 0.04 eV (6%) and at most 0.15, at a deep defect in silicon. A cutoff of 600 eV with harder PAW files for the light elements moved 20 shifts by a mean 0.01 eV (0.7%). Like atoms' core levels in the perfect cells differ by up to 0.04 eV, and mostly by under 0.01, so a shift of under 0.1 eV means little. Searching 61 defects again, with three times the random moves, found a lower state at 7 of their 183 stable charges (4%).", "notes": ["In our tests on a few gas molecules, this PAW file for Hf, with its frozen core, made Hf 4f shifts from the HfO₂ molecule's line about 0.3 eV (19%) larger than all-electron ΔSCF's in PySCF."], "lines": [{"line": "N 1s", "atom": "N1", "which": "the defect's own N", "neighbours_in_r²SCAN": "1 Ti at 1.94 Å and 3 Hf at 2.16 to 2.25 Å", "Bader_charge_in_r²SCAN_e": -1.59, "against": "the line of N_O(-1) in the same crystal", "shift_eV": {"r²SCAN": 0.21, "HSE06": 0.23, "PBEsol": 0.2}, "agreement_between_methods": "The three methods agree on the sign. They span 0.03 eV, or 14% of their mean size.", "parts_in_r²SCAN_eV": {"initial_state": 0.43, "screening": -0.22}, "alignment_and_images_included_in_r²SCAN_eV": -0.05, "reference_sites_in_r²SCAN": [{"neighbours": "4 Hf at 2.10 to 2.17 Å and 4 O at 2.57 to 2.70 Å", "Bader_charge_e": -1.7}]}, {"line": "Ti 2p", "atom": "Ti2", "which": "the defect's own Ti", "neighbours_in_r²SCAN": "1 N at 1.94 Å and 6 O at 1.96 to 2.35 Å", "Bader_charge_in_r²SCAN_e": 2.25, "against": "the line of Ti_Hf(0) in the same crystal", "shift_eV": {"r²SCAN": -0.96, "HSE06": -1.05, "PBEsol": -0.88}, "agreement_between_methods": "The three methods agree on the sign. They span 0.17 eV, or 18% of their mean size.", "parts_in_r²SCAN_eV": {"initial_state": -0.85, "screening": -0.11}, "alignment_and_images_included_in_r²SCAN_eV": -0.18, "reference_sites_in_r²SCAN": [{"neighbours": "7 O at 1.89 to 2.31 Å", "Bader_charge_e": 2.32}]}, {"line": "Hf 4f", "atom": "Hf6", "which": "the Hf whose bonds the defect changes most, or one of several such, which is on or near a site of its own, 2.2 Å from the nearest part of the defect", "neighbours_in_r²SCAN": "6 O at 2.04 to 2.25 Å and 1 N at 2.16 Å", "Bader_charge_in_r²SCAN_e": 2.6, "against": "the line of Hf in the perfect crystal", "shift_eV": {"r²SCAN": -0.59, "HSE06": -0.61, "PBEsol": -0.55}, "agreement_between_methods": "The three methods agree on the sign. They span 0.06 eV, or 10% of their mean size.", "parts_in_r²SCAN_eV": {"initial_state": -0.46, "screening": -0.13}, "alignment_and_images_included_in_r²SCAN_eV": -0.22, "reference_sites_in_r²SCAN": [{"neighbours": "7 O at 2.04 to 2.25 Å", "Bader_charge_e": 2.65}]}], "structure_in_r²SCAN": {"shape": "One N lies on a 4-fold site of O, with 1 Ti at 1.94 Å, 3 Hf at 2.16 to 2.25 Å and 4 O at 2.60 to 2.72 Å. One Ti lies on a 7-fold site of Hf, with 1 N at 1.94 Å and 6 O at 1.96 to 2.35 Å. Those two atoms are 1.94 Å apart. The site of O that holds N is of kind 1 of 2, which has 4 Hf at 2.14 to 2.25 Å in the perfect crystal.", "largest_force_eV_per_Å": 0.03, "triplet_above_the_closed_shell_at_this_structure_and_k_point_eV": 3.43, "nearest_and_most_shifted_atoms": {"columns": "atom, x, y and z (Å from the defect's middle), Bader charge (e), and initial-state shift (eV; Hf 4f, N 1s, O 1s and Ti 2p) from its own site in the perfect crystal, or for one of the defect's own atoms from its reference", "rows": ["N1 -0.306 -0.654 -0.646 -1.59 +0.43", "Ti2 0.306 0.654 0.646 +2.25 -0.85", "O3 1.422 2.131 -0.009 -1.26 -0.08", "O4 1.960 -0.353 0.978 -1.25 -0.09", "O5 -1.247 1.781 1.637 -1.33 -0.31", "Hf6 -1.871 -1.819 0.284 +2.60 -0.46", "O7 1.021 1.349 2.594 -1.27 -0.34", "Hf8 -1.463 0.292 -2.290 +2.61 -0.45", "Hf9 0.691 -2.254 -1.868 +2.62 -0.28", "O10 -0.789 -0.837 1.945 -1.33 -0.31", "O11 -0.902 1.852 -0.974 -1.32 -0.44", "O12 -2.677 -1.207 -1.610 -1.29 -0.25", "O13 0.080 -0.832 -3.334 -1.35 -0.20", "O14 -0.850 -3.429 -0.915 -1.36 -0.19", "O15 2.461 -1.233 -1.630 -1.29 -0.18", "O16 1.479 -2.974 0.000 -1.29 -0.20", "O17 -3.634 -2.964 -0.008 -1.30 -0.30"]}, "references": {"N_O(-1)": "One N lies on a 4-fold site of O, with 4 Hf at 2.10 to 2.17 Å and 4 O at 2.57 to 2.70 Å. The site of O that holds N is of kind 1 of 2, which has 4 Hf at 2.14 to 2.25 Å in the perfect crystal.", "Ti_Hf(0)": "One Ti lies on a 7-fold site of Hf, with 7 O at 1.89 to 2.31 Å."}, "primitive_cell_Å": ["5.1136 0.0000 -0.0068", "0.0000 5.1816 0.0000", "-0.8647 0.0000 5.2237"], "supercell_matrix": [[-1, 2, -1], [1, 2, 1], [2, -1, -1]], "nearest_image_Å": 12.4}, "run_times": ["r²SCAN relaxation in VASP, with core levels and a triplet's single point, 3 runs (144 atoms): 472 to 950 s each on 16 vCPUs (AMD EPYC).", "r²SCAN relaxation of the perfect cell in VASP, with core levels and Bader charges (144 atoms): 341 s on 16 vCPUs (AMD EPYC).", "r²SCAN single point in VASP, and its Bader charges in critic2, 4 runs (144 atoms): 270 to 400 s each on 16 vCPUs (AMD EPYC, Intel Xeon).", "r²SCAN single points without a core hole and with each, in VASP, from a semilocal warm-up, 5 runs (144 atoms): 404 to 1,139 s each on 16 vCPUs (AMD EPYC, Intel Xeon).", "HSE06 single point without a core hole, in VASP, from a semilocal warm-up, 4 runs (144 atoms): 1,096 to 2,131 s each on 16 vCPUs (AMD EPYC, Intel Xeon).", "HSE06 single point with a core hole, in VASP, from a semilocal warm-up, 8 runs (144 atoms): 1,254 to 15,666 s each on 16 vCPUs (AMD EPYC, Intel Xeon).", "PBEsol single points without a core hole and with each, in VASP, from a semilocal warm-up, 5 runs (144 atoms): 370 to 1,212 s each on 16 vCPUs (AMD EPYC).", "PBEsol single point without a core hole, in VASP, from a semilocal warm-up (144 atoms): 222 s on 16 vCPUs (AMD EPYC)."]}